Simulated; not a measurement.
{"formula": "Sc6NiIr5", "space_group": "Cmmm", "property": "orbital make-up of the electronic states", "method": {"name": "r²SCAN, with Löwdin's projections of the states", "program": "our DFT code", "known_error": "In our tests on 61 crystals, our DFT code and VASP agreed within 0.05 eV on a centre and 1 point on a share nine times in ten, but another choice of orbitals often changes a share by 10 to 60% of itself, and typically moves a centre by 0.1 eV, or by 0.3 for an early metal's d and 0.7 for a metal's p."}, "notes": ["Our DFT code projects the states on free atoms' orbitals, made orthogonal by Löwdin's method, and our own script averages over energy, so counts and shares are approximate.", "A shell's centre is the mean energy of the middle 80% of its filled states, over all its element's atoms, and its marks are the means around their 10% and 90% points. Its count includes its share of the bonds, so a formally empty shell has one too.", "Energies are from the Fermi level, and states are counted down to −12 eV, or −17 for Sc 3d. A shell may have gaps between its marks, so its centre is a mean and needn't be a level. Weight in a distant band can pull a mark far out, and the centre too.", "Densities of states are of both spins, and are converged to about 5%, except beside narrow peaks and in dips. Those at the Fermi level are averaged over about 0.1 eV, so beside a steep edge they take in its tail.", "The rest of the states lies in shells that aren't named, such as most elements' outer s, or in no orbital, as between the atoms. Most metals' empty p shells aren't projected on, so their neighbours' counts and shares take in part of that weight.", "The d shell of Sc is wide enough to take in part of the neighbours' states, so its weight in the filled states and at the Fermi level can be too high.", "These states are calculated without spin–orbit coupling, which would split Ir 5d."], "caution": "The crystal's structure or ground state is in some doubt; see the notes after the results.", "values": {"filled_shells": {"Sc 3d": {"electrons_per_atom": 1.9, "centre_eV": -2.93, "lower_mark_eV": -4.8, "upper_mark_eV": -0.9}, "Ni 3d": {"electrons_per_atom": 8.9, "centre_eV": -2.01, "lower_mark_eV": -3.1, "upper_mark_eV": -1.2}, "Ir 5d": {"electrons_per_atom": 8.1, "centre_eV": -3.17, "lower_mark_eV": -4.5, "upper_mark_eV": -1.9}}, "states_at_the_fermi_level_per_eV_per_atom": 0.31, "mean_states_per_eV_per_atom_in_ranges_from_the_fermi_level": {"−1.5 to 0 eV": 0.38, "−0.3 to 0 eV": 0.3, "0 to 0.3 eV": 0.41, "0 to 1.5 eV": 0.65}, "shares_at_the_fermi_level_percent": {"Sc 3d": 32, "Ir 5d": 26, "Ni 3d": 16, "the rest": 26}, "states_at_the_fermi_level_per_eV_per_atom_of_its_element": {"Sc 3d": 0.2, "Ni 3d": 0.6, "Ir 5d": 0.2}}, "structure": {"cell": {"a": 4.541, "b": 13.624, "c": 6.379}, "sites": [["Sc", "4k", 0, 0, 0.2471], ["Sc", "8n", 0, 0.3343, 0.248], ["Ni", "2b", 0.5, 0, 0], ["Ir", "2c", 0.5, 0, 0.5], ["Ir", "4i", 0, 0.1658, 0], ["Ir", "4j", 0, 0.1669, 0.5]], "relaxed_in": "r²SCAN", "starting_structure": "a calculated one from the Alexandria database"}, "ground_state": {"method": "r²SCAN", "program": "our DFT code", "energy_above_hull_meV_per_atom": 4, "magnetic_order": "antiferromagnetic", "kind_of_order_is_decided_in_this_method": false}, "notes_on_the_results": {"notes": ["Within 1.5 eV of the Fermi level the density of states, per eV and atom and averaged over about 0.1 eV, is highest (0.99) at +1.45 eV. Within 1.5 eV of the Fermi level it is lowest (0.22) at −0.40 eV.", "The remaining notes are on the crystal's structure and ground state.", "The magnetic order is undecided, since the lowest states are too close to rank with confidence. Only some starts reach its moments, and DFT often gives such a metal moments that the real one lacks, so this one's may not be real."]}, "run_times": {"this_property": ["Our DFT code, r²SCAN single point with density of states (24 atoms, 144 k-points, 825-point k-mesh for the density of states, spin-polarised): 4.5 min on 16 vCPUs (Intel Xeon)."]}}